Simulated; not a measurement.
{"series": "Ions by the loss of X from SiClBrX, in the gas", "what_changes": "the ligand X", "about": "These values are gathered from the members' own records, and the series may have further members that aren't given here. A pair of members is compared in the methods that have both. The methods disagree on it if two put it in opposite orders, each by more than any stated margin, and it's otherwise too close to tell if one is within that margin. Signs are counted likewise. A percentage is null where the mean size is within the margin. Agreement between methods doesn't show that they're right.", "quantities": [{"quantity": "the threshold at 0 K of dissociative attachment, with the electron on what is lost, in eV", "methods_and_checks": ["A threshold is the least energy that an electron has to bring for the parts at rest, with no barrier or resonance calculated, and a negative one means that the step gives out energy. Single points in PySCF, in a triple-zeta basis with diffuse functions (quadruple zeta for CCSD(T)), on ωB97X-D3(BJ) structures, with a shared spin–orbit shift and, unless the value is vertical, zero-point energy. A member may never have been made. Each ion has the lowest form that any start reached. Other isomers weren't searched for, and may lie lower. Thresholds of attachment aren't checked against measurements."], "members": [{"member": "e⁻ + SiHClBr → SiClBr + H⁻ (X = H)", "ωB97M-V": 1.1, "PBE0-D3(BJ)": 1.49, "r²SCAN-D4": 1.53, "B2GP-PLYP-D3(BJ)": 1.49, "CCSD(T)": 1.28}, {"member": "e⁻ + SiFClBr → SiClBr + F⁻ (X = F)", "ωB97M-V": 1.15, "PBE0-D3(BJ)": 1.41, "r²SCAN-D4": 1.6, "B2GP-PLYP-D3(BJ)": 1.29, "CCSD(T)": 1.29}, {"member": "e⁻ + SiClBrI → SiClBr + I⁻ (X = I)", "ωB97M-V": -1.71, "PBE0-D3(BJ)": -1.33, "r²SCAN-D4": -1.29, "B2GP-PLYP-D3(BJ)": -1.43, "CCSD(T)": -1.61}], "agreement": {"margin": 0.05, "all methods": {"on_each_member's_sign": {"agree": 3, "disagree": 0}, "on_each_pair's_order": {"agree": 2, "disagree": 1}}, "PBE0-D3(BJ) against ωB97M-V": {"on_each_member's_sign": {"agree": 3, "disagree": 0}, "on_each_pair's_order": {"agree": 2, "disagree": 0, "too_close_to_tell": 1}, "mean_difference": 0.343, "mean_absolute_difference_as_percent_of_the_mean_size": 26.0, "mean_absolute_difference_in_changes_between_members_as_percent_of_their_mean_size": 4.5}, "r²SCAN-D4 against ωB97M-V": {"on_each_member's_sign": {"agree": 3, "disagree": 0}, "on_each_pair's_order": {"agree": 2, "disagree": 0, "too_close_to_tell": 1}, "mean_difference": 0.433, "mean_absolute_difference_as_percent_of_the_mean_size": 32.8, "mean_absolute_difference_in_changes_between_members_as_percent_of_their_mean_size": 1.0}, "B2GP-PLYP-D3(BJ) against ωB97M-V": {"on_each_member's_sign": {"agree": 3, "disagree": 0}, "on_each_pair's_order": {"agree": 2, "disagree": 0, "too_close_to_tell": 1}, "mean_difference": 0.27, "mean_absolute_difference_as_percent_of_the_mean_size": 20.5, "mean_absolute_difference_in_changes_between_members_as_percent_of_their_mean_size": 8.7}, "CCSD(T) against ωB97M-V": {"on_each_member's_sign": {"agree": 3, "disagree": 0}, "on_each_pair's_order": {"agree": 2, "disagree": 0, "too_close_to_tell": 1}, "mean_difference": 0.14, "mean_absolute_difference_as_percent_of_the_mean_size": 10.6, "mean_absolute_difference_in_changes_between_members_as_percent_of_their_mean_size": 2.8}}}, {"quantity": "the threshold at 0 K of dissociative ionisation, in eV", "methods_and_checks": ["A threshold is the least energy that an electron has to bring for the parts at rest, with no barrier or resonance calculated, and a negative one means that the step gives out energy. Single points in PySCF, in a triple-zeta basis with diffuse functions (quadruple zeta for CCSD(T)), on ωB97X-D3(BJ) structures, with a shared spin–orbit shift and, unless the value is vertical, zero-point energy. A member may never have been made. Each ion has the lowest form that any start reached. Other isomers weren't searched for, and may lie lower. The check that follows covers only the members that are marked as within it. On 16 measured thresholds of dissociative ionisation (of halomethanes, three hydrides and three carbonyls), ωB97M-V is off by a mean of 0.25 eV (2.1%), which passes the limit of 3% that was set beforehand, as do its trends."], "members": [{"member": "e⁻ + SiHClBr → SiClBr⁺ + H + 2 e⁻ (X = H)", "ωB97M-V": 11.31, "PBE0-D3(BJ)": 11.34, "r²SCAN-D4": 11.37, "B2GP-PLYP-D3(BJ)": 11.31, "CCSD(T)": 11.43}, {"member": "e⁻ + SiFClBr → SiClBr⁺ + F + 2 e⁻ (X = F)", "ωB97M-V": 13.93, "PBE0-D3(BJ)": 13.91, "r²SCAN-D4": 14.04, "B2GP-PLYP-D3(BJ)": 13.96, "CCSD(T)": 14.06}, {"member": "e⁻ + SiClBrI → SiClBr⁺ + I + 2 e⁻ (X = I)", "ωB97M-V": 10.65, "PBE0-D3(BJ)": 10.92, "r²SCAN-D4": 10.87, "B2GP-PLYP-D3(BJ)": 10.79, "CCSD(T)": 10.76}], "agreement": {"margin": 0.05, "all methods": {"on_each_member's_sign": {"agree": 3, "disagree": 0}, "on_each_pair's_order": {"agree": 3, "disagree": 0}}, "PBE0-D3(BJ) against ωB97M-V": {"on_each_member's_sign": {"agree": 3, "disagree": 0}, "on_each_pair's_order": {"agree": 3, "disagree": 0}, "mean_difference": 0.0933, "mean_absolute_difference_as_percent_of_the_mean_size": 0.9, "mean_absolute_difference_in_changes_between_members_as_percent_of_their_mean_size": 8.8}, "r²SCAN-D4 against ωB97M-V": {"on_each_member's_sign": {"agree": 3, "disagree": 0}, "on_each_pair's_order": {"agree": 3, "disagree": 0}, "mean_difference": 0.13, "mean_absolute_difference_as_percent_of_the_mean_size": 1.1, "mean_absolute_difference_in_changes_between_members_as_percent_of_their_mean_size": 4.9}, "B2GP-PLYP-D3(BJ) against ωB97M-V": {"on_each_member's_sign": {"agree": 3, "disagree": 0}, "on_each_pair's_order": {"agree": 3, "disagree": 0}, "mean_difference": 0.0567, "mean_absolute_difference_as_percent_of_the_mean_size": 0.5, "mean_absolute_difference_in_changes_between_members_as_percent_of_their_mean_size": 4.3}, "CCSD(T) against ωB97M-V": {"on_each_member's_sign": {"agree": 3, "disagree": 0}, "on_each_pair's_order": {"agree": 3, "disagree": 0}, "mean_difference": 0.12, "mean_absolute_difference_as_percent_of_the_mean_size": 1.0, "mean_absolute_difference_in_changes_between_members_as_percent_of_their_mean_size": 0.6}}}, {"quantity": "the threshold at 0 K of dissociative attachment, with the electron on what remains, in eV", "methods_and_checks": ["A threshold is the least energy that an electron has to bring for the parts at rest, with no barrier or resonance calculated, and a negative one means that the step gives out energy. Single points in PySCF, in a triple-zeta basis with diffuse functions (quadruple zeta for CCSD(T)), on ωB97X-D3(BJ) structures, with a shared spin–orbit shift and, unless the value is vertical, zero-point energy. A member may never have been made. Each ion has the lowest form that any start reached. Other isomers weren't searched for, and may lie lower. Thresholds of attachment aren't checked against measurements."], "members": [{"member": "e⁻ + SiHClBr → SiClBr⁻ + H (X = H)", "ωB97M-V": 0.65, "PBE0-D3(BJ)": 0.64, "r²SCAN-D4": 0.74, "B2GP-PLYP-D3(BJ)": 0.69, "CCSD(T)": 0.68}, {"member": "e⁻ + SiFClBr → SiClBr⁻ + F (X = F)", "ωB97M-V": 3.27, "PBE0-D3(BJ)": 3.2, "r²SCAN-D4": 3.41, "B2GP-PLYP-D3(BJ)": 3.34, "CCSD(T)": 3.32}, {"member": "e⁻ + SiClBrI → SiClBr⁻ + I (X = I)", "ωB97M-V": -0.01, "PBE0-D3(BJ)": 0.21, "r²SCAN-D4": 0.24, "B2GP-PLYP-D3(BJ)": 0.17, "CCSD(T)": 0.01}], "agreement": {"margin": 0.05, "all methods": {"on_each_member's_sign": {"agree": 2, "disagree": 0, "too_close_to_tell": 1}, "on_each_pair's_order": {"agree": 3, "disagree": 0}}, "PBE0-D3(BJ) against ωB97M-V": {"on_each_member's_sign": {"agree": 2, "disagree": 0, "too_close_to_tell": 1}, "on_each_pair's_order": {"agree": 3, "disagree": 0}, "mean_difference": 0.0467, "mean_absolute_difference_as_percent_of_the_mean_size": 7.6, "mean_absolute_difference_in_changes_between_members_as_percent_of_their_mean_size": 8.8}, "r²SCAN-D4 against ωB97M-V": {"on_each_member's_sign": {"agree": 2, "disagree": 0, "too_close_to_tell": 1}, "on_each_pair's_order": {"agree": 3, "disagree": 0}, "mean_difference": 0.16, "mean_absolute_difference_as_percent_of_the_mean_size": 12.2, "mean_absolute_difference_in_changes_between_members_as_percent_of_their_mean_size": 4.9}, "B2GP-PLYP-D3(BJ) against ωB97M-V": {"on_each_member's_sign": {"agree": 2, "disagree": 0, "too_close_to_tell": 1}, "on_each_pair's_order": {"agree": 3, "disagree": 0}, "mean_difference": 0.0967, "mean_absolute_difference_as_percent_of_the_mean_size": 7.4, "mean_absolute_difference_in_changes_between_members_as_percent_of_their_mean_size": 4.3}, "CCSD(T) against ωB97M-V": {"on_each_member's_sign": {"agree": 2, "disagree": 0, "too_close_to_tell": 1}, "on_each_pair's_order": {"agree": 3, "disagree": 0}, "mean_difference": 0.0333, "mean_absolute_difference_as_percent_of_the_mean_size": 2.5, "mean_absolute_difference_in_changes_between_members_as_percent_of_their_mean_size": 0.9}}}]}